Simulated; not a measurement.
{"formula": "MgZr5In6", "space_group": "C2/m", "property": "orbital make-up of the electronic states", "method": {"name": "r²SCAN, with Löwdin's projections of the states", "program": "our DFT code", "known_error": "In our tests on 61 crystals, our DFT code and VASP agreed within 0.05 eV on a centre and 1 point on a share nine times in ten, but another choice of orbitals often changes a share by 10 to 60% of itself, and typically moves a centre by 0.1 eV, or by 0.3 for an early metal's d and 0.7 for a metal's p."}, "notes": ["Our DFT code projects the states on free atoms' orbitals, made orthogonal by Löwdin's method, and our own script averages over energy, so counts and shares are approximate.", "A shell's centre is the mean energy of the middle 80% of its filled states, over all its element's atoms, and its marks are the means around their 10% and 90% points. Its count includes its share of the bonds, so a formally empty shell has one too.", "Energies are from the Fermi level, and states are counted down to −17 eV. A shell may have gaps between its marks, so its centre is a mean and needn't be a level. Weight in a distant band can pull a mark far out, and the centre too.", "Densities of states are of both spins, and are converged to about 5%, except beside narrow peaks and in dips. Those at the Fermi level are averaged over about 0.1 eV, so beside a steep edge they take in its tail.", "The rest of the states lies in shells that aren't named, such as most elements' outer s, or in no orbital, as between the atoms. Most metals' empty p shells aren't projected on, so their neighbours' counts and shares take in part of that weight.", "These states are calculated without spin–orbit coupling, which would split In 5p."], "structure": {"cell": {"a": 15.319, "b": 6.277, "c": 5.452, "beta": 89.81}, "sites": [["Mg", "2a", 0, 0, 0], ["Zr", "2b", 0, 0.5, 0], ["Zr", "4i", 0.1648, 0, 0.3161], ["Zr", "4i", 0.3318, 0, 0.6672], ["In", "4h", 0, 0.2488, 0.5], ["In", "8j", 0.1654, 0.249, 0.8285]], "relaxed_in": "r²SCAN", "starting_structure": "a calculated one from the Alexandria database"}, "values": {"filled_shells": {"Zr 4d": {"electrons_per_atom": 3.2, "centre_eV": -1.61, "lower_mark_eV": -4.7, "upper_mark_eV": -0.4}, "In 5s": {"electrons_per_atom": 1.1, "centre_eV": -6.11, "lower_mark_eV": -8.4, "upper_mark_eV": -2.9}, "In 5p": {"electrons_per_atom": 2.3, "centre_eV": -2.84, "lower_mark_eV": -6.6, "upper_mark_eV": -0.9}}, "states_at_the_fermi_level_per_eV_per_atom": 0.5, "mean_states_per_eV_per_atom_in_ranges_from_the_fermi_level": {"−1.5 to 0 eV": 0.69, "−0.3 to 0 eV": 0.46, "0 to 0.3 eV": 0.6, "0 to 1.5 eV": 0.54}, "shares_at_the_fermi_level_percent": {"Zr 4d": 75, "In 5p": 16, "In 5s": 2, "the rest": 6}, "states_at_the_fermi_level_per_eV_per_atom_of_its_element": {"Zr 4d": 0.9, "In 5s": 0.023, "In 5p": 0.16}}, "ground_state": {"method": "r²SCAN", "program": "our DFT code", "energy_above_hull_meV_per_atom": 25, "magnetic_order": "none"}, "notes_on_the_results": {"notes": ["Within 1.5 eV of the Fermi level the density of states, per eV and atom and averaged over about 0.1 eV, is highest (0.93) at −0.70 eV. It stays above half of that from −2.93 to −0.18 eV, which reaches beyond those 1.5 eV. Within 1.5 eV of the Fermi level it is lowest (0.35) at +0.65 eV."]}, "run_times": {"this_property": ["Our DFT code, r²SCAN single point with density of states (12 atoms, 252 k-points, 12×12×12 k-mesh for the density of states): 74 s on 16 vCPUs (AMD EPYC)."]}}